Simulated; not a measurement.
{"formula": "C20H18OS", "space_group": "P2_1", "property": "band gap", "method": {"name": "HSE06, without phonons or spin–orbit coupling, but for the values that name the coupling", "program": "dft", "known_error": ""}, "notes": ["HSE06's band edges were sought on its k-mesh, at points where the ground state's bands lie at or near their edges, and where its own levels pointed to a narrower gap. So a place that symmetry doesn't fix is usually taken from those bands, and is only rough.", "Coordinates of k are in the reciprocal axes of the conventional cell."], "structure": {"cell": {"a": 9.086, "b": 9.273, "c": 9.687, "beta": 116.32}, "sites": [["C", "2a", 0.0305, 0, 0.0957], ["C", "2a", 0.0368, 0.6233, 0.7119], ["C", "2a", 0.0616, 0.5981, 0.8684], ["C", "2a", 0.0674, 0.6962, 0.498], ["C", "2a", 0.1119, 0.1533, 0.5635], ["C", "2a", 0.132, 0.1077, 0.4195], ["C", "2a", 0.1498, 0.6703, 0.665], ["C", "2a", 0.1639, 0.6332, 0.1328], ["C", "2a", 0.1744, 0.6738, 1.0023], ["C", "2a", 0.2116, 0.3556, 0.4776], ["C", "2a", 0.2297, 0.283, 0.6269], ["C", "2a", 0.2567, 0.2194, 0.4143], ["C", "2a", 0.3263, 0.6918, 0.759], ["C", "2a", 0.3368, 0.2366, 0.0585], ["C", "2a", 0.4071, 0.2267, 0.6926], ["C", "2a", 0.4028, 0.8172, 0.743], ["C", "2a", 0.4111, 0.11, 0.0441], ["C", "2a", 0.4221, 0.5882, 0.8665], ["C", "2a", 0.4255, 0.1821, 0.546], ["C", "2a", 0.4308, 0.34, 0.1652], ["H", "2a", 0.0876, 0.3948, 0.4054], ["H", "2a", 0.1214, 0.9261, 0.173], ["H", "2a", 0.1394, 0.0694, 0.651], ["H", "2a", 0.1766, -0.0026, 0.4239], ["H", "2a", 0.2018, 0.3486, 0.7057], ["H", "2a", 0.2293, 0.6738, 0.2487], ["H", "2a", 0.2064, 0.2541, 0.9881], ["H", "2a", 0.258, 0.7558, 1.0001], ["H", "2a", 0.2554, 0.2282, 0.3017], ["H", "2a", 0.2985, 0.4441, 0.4984], ["H", "2a", 0.3306, 0.8973, 0.6588], ["H", "2a", 0.3392, 0.0282, 0.9617], ["H", "2a", 0.3741, 0.4388, 0.1774], ["H", "2a", 0.3653, 0.4904, 0.8811], ["H", "2a", 0.4296, 0.1382, 0.7737], ["H", "2a", 0.4553, 0.0678, 0.5454], ["H", "2a", 0.4925, 0.3135, 0.7545], ["H", "2a", 0.4782, 0.7439, 0.4659], ["O", "2a", 0.1299, 0.7459, 0.4193], ["S", "2a", 0.0211, 0.4991, 0.096]], "relaxed_in": "r²SCAN+rVV10", "starting_structure": "a measured one from the Crystallography Open Database"}, "values": {"band_gap_eV": 3.51, "gap_type": "indirect", "valence_top_at": "zone-boundary point k = (0, 0, 0.5)", "conduction_bottom_at": "zone-boundary point k = (0.5, 0, −0.5)", "least_direct_gap_eV": 3.56, "least_direct_gap_at": "near k = (0.29, 0.01, −0.49)", "band_gap_with_spin_orbit_eV": 3.51}, "ground_state": {"method": "r²SCAN+rVV10", "program": "dft", "energy_above_hull_meV_per_atom": 160, "band_gap_eV": 2.81, "magnetic_order": "none"}, "notes_on_the_results": {"notes": ["Spin–orbit coupling doesn't change the gap in r²SCAN on this structure, and so is taken not to change HSE06's."]}, "run_times": {"this_property": ["HSE06 single point with band energies (80 atoms, 20 k-points, bands at 7 k-points): 2.0 min on 32 vCPUs (Intel Xeon).", "r²SCAN single point, 2 runs (80 atoms): 12 s (16 k-points) and 21 s (56 k-points) on 16 vCPUs (AMD EPYC).", "r²SCAN single point with band energies, 3 runs (80 atoms, 16 k-points): from 16 s (bands at 15 k-points) to 27 s (bands at 36 k-points) on 16 vCPUs (AMD EPYC), summing to 70 s.", "r²SCAN+SOC single point with band energies (80 atoms, 16 k-points, with a search for the band edges over many further k-points): 2.5 min on 16 vCPUs (AMD EPYC).", "Together these used 2.2 vCPU-hours.", "Of these, the runs added for a study of the band edges with spin–orbit coupling (methods run: r²SCAN, r²SCAN+SOC) used 67 vCPU-minutes.", "A calculation may also rest on runs that weren't added for it."]}}